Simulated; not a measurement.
{"reaction": "YCl → Y + Cl", "what": "Loss of Cl from yttrium monochloride as a radical, in the gas", "about": "Each species is calculated as one uncharged molecule in vacuum, in its lowest form found, whatever its form in a real solid, liquid or vapour. Molecules are chosen to fill series, and some have never been made.", "series": ["Loss of Cl from MCl as a radical, in the gas", "Loss of X from YX as a radical, in the gas", "Loss of Cl from YClₙ as a radical, in the gas"], "method": {"program": "The DFT code, in Gaussian basis sets, with all electrons and scalar relativity (X2C).", "structures": "Shapes, conformers and spins were searched with the learned potential OrbMol-v2. The lowest few of each spin were then relaxed in PBE0-D3(BJ), which also gave the harmonic vibrations. That used x2c-TZVPPall on C and H, and the energies' basis on other atoms.", "energies": "Single points on those structures, each with a search for lower electronic states, in x2c-TZVPPall (quadruple zeta from K on) with added diffuse functions, and with no counterpoise correction. Open shells are unrestricted, and so is a singlet where that lowers it. Each species has the spin that is lowest in ωB97M-V, which is the main method. ωB97M(2) is a double hybrid. Its second-order term can fail badly for a partly filled d shell, above all in the first row.", "CCSD(T)": "On restricted Hartree–Fock orbitals, in x2c-TZVPPall, plus MP2's change on going to x2c-QZVPPall with added diffuse functions. Hf to Hg instead have cc-pwCVTZ-PP and cc-pwCVQZ-PP, with core potentials. The valence is correlated, with any shells just under it, and the rest is frozen. It isn't extrapolated to a complete basis. Where CCSD(T)'s reference wasn't Hartree–Fock's lowest determinant, both runs of MP2 kept that reference, by maximum overlap. ", "thermal_terms": "An ideal gas at 1 bar, of rigid rotors with PBE0-D3(BJ)'s unscaled harmonic vibrations. The entropy of modes under about 100 cm⁻¹ is damped by Grimme's formula. Only one conformer counts, so entropies and free energies of floppy molecules are rough. All the methods share these terms, and the spin–orbit shift.", "charges_and_bond_orders": "Intrinsic charges and spin populations come from the DFT code's own form of intrinsic atomic orbitals, and bond orders are Wiberg–Mayer indices in similar orbitals.", "spin_orbit_coupling": "Only degenerate radicals' first-order lowering is counted, from their PBE0 orbitals, or for a free atom from the DFT code's built-in PBE atom."}, "check_against_measurements": "This reaction counts as unchecked, as the check had too few cases like it. On 30 measured transition metals' bond enthalpies (nearly all to F, Cl or methyl, and none of them to Zr or Hf), ωB97M-V is off by a mean of 18 kJ/mol (4.8%), and passes the marks that were set beforehand.", "check_of_the_search": "Of 139 random reactions that were searched again, with 2.5 times the effort and other random starts, 0 of 263 species and 2 of 32 saddles came out over 4 kJ/mol lower. The largest fall in a barrier was 41 kJ/mol (13%). The reaction enthalpies moved by a mean of 0.1 kJ/mol (0.04%). That leaves out 1 whose repeat hadn't ended.", "doubts": ["Some of these results are doubtful; see the notes after them."], "products_less_reactants": {"enthalpy_at_298_K_kJ_per_mol": {"ωB97M-V": 509.4, "PBE0-D3(BJ)": 503.0, "r²SCAN-D4": 508.8, "ωB97M(2)": 512.3, "CCSD(T)": 509.7}, "agreement": "The 5 values agree on its sign. They span 9 kJ/mol, or 2% of ωB97M-V's.", "its_parts_kJ_per_mol": {"ωB97M-V electronic energy": 516.5, "spin–orbit shift": -8.2, "PBE0-D3(BJ) zero-point energy": -2.2, "heating to 298 K": 3.4}, "PBE0-D3(BJ)_entropy_at_298_K_J_per_mol_K": 100, "ωB97M-V_Gibbs_energy_at_1_bar_kJ_per_mol": {"298 K": 480, "500 K": 459, "700 K": 437}, "D3(BJ)_dispersion's_part_of_PBE0's_value_kJ_per_mol": 4.3}, "the_broken_bond_in_PBE0-D3(BJ)": {"ligand": "Cl", "distances_Å": {"Y–Cl": 2.382}, "bond_order": 1.13, "relaxed_force_constant_N_per_m": 207, "ligand's_intrinsic_charge_e": -0.37, "ligand's_Bader_charge_e": -0.73, "electronic_energy_to_part_the_unrelaxed_fragments_kJ_per_mol": 509, "their_relaxation_afterwards_kJ_per_mol": {"the rest": 0, "the ligand": 0}}, "ceilings_on_the_rate": {"method": "A rough ceiling, as no path was searched: the equilibrium constant, times the rate at which the two products would rejoin if every collision of hard spheres 5 Å across did so, and at most kT/h. A barrier to rejoining, a change of spin or the need to line up makes the real rate lower, perhaps by powers of ten. It's the forward rate alone, in the high-pressure limit, so a small molecule at a reactor's pressure can be far slower, and a surface far faster. The rates aren't checked against measurements, and an error of 10 kJ/mol changes one 8-fold at 300 °C. The methods share their entropies, whose error can be tenfold too, and isn't in the spread.", "200 °C": {"log10_of_the_rate_per_s": {"ωB97M-V": -41.1, "PBE0-D3(BJ)": -40.4, "r²SCAN-D4": -41.0, "ωB97M(2)": -41.4, "CCSD(T)": -41.1}, "spread_across_methods_in_powers_of_ten": 1.0, "in_ωB97M-V": {"set_by": "the products' parting", "ΔH_kJ_per_mol": 511, "log10_of_the_prefactor_of_exp(−ΔH/RT)_per_s": 15.4}}, "300 °C": {"log10_of_the_rate_per_s": {"ωB97M-V": -31.3, "PBE0-D3(BJ)": -30.7, "r²SCAN-D4": -31.2, "ωB97M(2)": -31.5, "CCSD(T)": -31.3}, "spread_across_methods_in_powers_of_ten": 0.8, "in_ωB97M-V": {"set_by": "the products' parting", "ΔH_kJ_per_mol": 513, "log10_of_the_prefactor_of_exp(−ΔH/RT)_per_s": 15.4}}, "400 °C": {"log10_of_the_rate_per_s": {"ωB97M-V": -24.4, "PBE0-D3(BJ)": -23.9, "r²SCAN-D4": -24.3, "ωB97M(2)": -24.6, "CCSD(T)": -24.4}, "spread_across_methods_in_powers_of_ten": 0.7, "in_ωB97M-V": {"set_by": "the products' parting", "ΔH_kJ_per_mol": 514, "log10_of_the_prefactor_of_exp(−ΔH/RT)_per_s": 15.5}}}, "species": [{"species": "YCl", "name": "yttrium monochloride", "formula": "ClY", "spin": "singlet", "spins_tried": ["singlet", "triplet"], "electronic_energies_of_other_low_spins_over_this_one_kJ_per_mol": {"triplet": {"ωB97M-V": 70.5, "PBE0-D3(BJ)": 37.0, "r²SCAN-D4": 24.7, "ωB97M(2)": 70.3}}, "starts_relaxed": {"by the learned potential": 18, "by DFT, until clearly higher": 2}, "in_PBE0-D3(BJ)": {"bonds_to_the_centre": [{"ligand": "Cl", "count": 1, "distances_Å": {"Y–Cl": 2.382}, "bond_order": 1.13, "relaxed_force_constant_N_per_m": 207, "ligand's_intrinsic_charge_e": -0.37}], "centre's_charge_e": {"intrinsic": 0.37, "Bader": 0.73}, "dipole_moment_D": 2.82, "highest_filled_level_eV": -4.81, "orbital_gap_eV": 2.87, "zero_point_energy_kJ_per_mol": 2.2, "entropy_at_298_K_J_per_mol_K": 244, "strongest_harmonic_infrared_bands_[cm⁻¹,km/mol]": [[372, 49]], "atoms_Å": "Y 0.000 0.000 0.000; Cl 0.325 0.825 2.210"}}, {"species": "Y", "name": "yttrium atom", "formula": "Y", "spin": "doublet", "⟨S²⟩_in_ωB97M-V": 0.761, "spins_tried": ["doublet", "quartet"], "in_PBE0-D3(BJ)": {"centre's_intrinsic_spin_population": 1.0, "dipole_moment_D": 0.0, "highest_filled_level_eV": -3.98, "orbital_gap_eV": 2.64, "zero_point_energy_kJ_per_mol": 0.0, "entropy_at_298_K_J_per_mol_K": 179, "atoms_Å": "Y 0.000 0.000 0.000"}}, {"species": "Cl", "name": "chlorine atom", "formula": "Cl", "smiles": "[Cl]", "spin": "doublet", "⟨S²⟩_in_ωB97M-V": 0.752}], "notes_on_the_results": {"doubts": ["The DFT code warned of Y in CCSD(T) (reference not lowest), so that method's value is less sure."]}, "run_times": ["search over shapes, conformers and spins, with the learned potential OrbMol-v2 (2 atoms): 7 s on 4 vCPUs (AMD EPYC).", "PBE0-D3(BJ) relaxations and vibrations, in the DFT code, 3 runs (1 to 2 atoms): 5 to 119 s each on 4 vCPUs (AMD EPYC, Intel Xeon).", "single points in four functionals, with PBE0's charges and bond orders, in the DFT code, 4 runs (1 to 2 atoms): 7 to 101 s each on 4 vCPUs (AMD EPYC, Intel Xeon).", "PBE0 single points without and with spin–orbit coupling, in the DFT code, 3 runs (1 to 2 atoms): 3 to 26 s each on 4 vCPUs (AMD EPYC).", "CCSD(T) in a triple-zeta basis, and MP2 in a quadruple-zeta one, in the DFT code, 4 runs (1 to 2 atoms): 4 to 24 s each on 4 vCPUs (AMD EPYC, Intel Xeon).", "PBE0-D3(BJ) single points of the two unrelaxed fragments, in the DFT code (1 atoms): 12 s on 4 vCPUs (AMD EPYC)."]}